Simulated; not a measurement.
{"material": "amorphous SiO₂/largely crystalline HfO₂ with an oxide layer of 75% P and 25% Al", "family": "dipole layers between amorphous silica and largely crystalline hafnia", "design": {"dopant": "P", "codopant": "Al", "share": 25}, "added_cations_1e14_per_cm2": {"Al": 1.81, "P": 5.44}, "method": "Learned potentials made this structure. NEP89 quenched the two films, and PET-MAD relaxed them, and then, with every mass set to 25 u, melted the middle of the stack at 5000 K, held it at 3200 K for 4.5 ps, cooled it to 1400 K in 9 ps and then to 100 K, and relaxed it. r²SCAN at 500 eV (PAW, Γ point, dipole correction) then relaxed it for up to 12 steps, towards 0.12 eV/Å. Atoms tagged 0 stayed where the potentials put them, and those tagged 2 moved as one body. The undoped stacks' and crystalline oxides' values were calculated beforehand in the DFT code, with the same PAW files. A threshold shift is the vacuum step of a blank, which is the same stack with a layer of HfO₂, less this stack's. In trials with P alone, no chain of bonds joined the silica to the hafnia in 3 of 16 cells. The shift of such a cell is that of two separate faces with the oxide between them, and not of a bonded gate stack.", "check_against_measurements": "This method missed its check: for six elements, differences between mean shifts were 0.32 V off, where 0.25 was allowed and predicting no change gives 0.44. That supports a large change's direction, and not its size. The other quantities are unchecked. Measured with Al alone, in other stacks: +40 mV for each 10¹⁴/cm² (Suarez-Segovia et al., IEEE Electron Device Letters), and +0.12 V for 0.56 nm of its oxide (Zheng et al., IEEE Transactions on Electron Devices, 2022). No measured shift was compared for P.", "limits": "There is no silicon channel, gate metal or fixed charge, and the layer was put at the interface by hand. The potentials have no explicit long-range electrostatics. PET-MAD's energies favour large dipoles more than r²SCAN's do, so it probably exaggerates differences between layers. The slab's free faces can set its gap. The melt's height is fixed by an assumed volume for each oxide, which the added thickness mostly repeats.", "note": "This is one small glass. Its step scatters from glass to glass by 0.6 to 1.2 V, depending on the layer, so only the mean of many is a prediction. A state's shares are as the DFT code divides it among the atoms, and another division would give other shares.", "zero_of_the_shifts": "The blank only adds HfO₂ to HfO₂, which should shift nothing, yet its vacuum step lies 0.26 ± 0.05 V from that of the stack with no layer, for an unknown cause. So the zero of these shifts is unsure by about that much, and those from the blank were mostly more negative than the measured ones.", "threshold_shift_of_all_cells_V": {"mean": -0.291, "standard_error": 0.093, "cells": 126, "mean_from_the_stack_with_no_layer": -0.027}, "r2SCAN": {"vacuum_step_hafnia_less_silica_eV": -0.745, "slab_gap_eV": 4.087, "highest_filled_state_shares": {"O": 0.94, "Si": 0.0, "Hf": 0.05, "P": 0.0, "Al": 0.01}, "lowest_empty_state_shares": {"O": 0.4, "Si": 0.0, "Hf": 0.6, "P": 0.0, "Al": 0.0}, "threshold_shift_V": -1.178, "largest_force_left_eV_per_angstrom": 0.109, "dopants": {"Al": {"effective_coordination_number": 3.97, "oxygen_bond_angstrom": 1.744, "share_of_its_oxygens_on_Si": 0.0, "share_of_its_oxygens_on_Hf": 0.38}, "P": {"effective_coordination_number": 3.92, "oxygen_bond_angstrom": 1.534, "share_of_its_oxygens_on_Si": 0.09, "share_of_its_oxygens_on_Hf": 0.61}}, "Si_O_Si_bridges": 47, "oxygens_on_one_Si": 2, "O_O_bonds": 0}, "structure_from_the_learned_potentials": {"cell_angstrom": [10.5, 10.5, 30.0], "elements": "O O O O O Si O Si O O O O Si O Si O Si O Si O O O O Si O Si Si Si O Si O O O Si O Si Si O Si Si O O Si O O Si O Si O O O O O O O Si Si O O O O Si O O O O O O Si O O Si O O O O Hf O Hf Hf Hf Hf O O O O O O O Hf O O O O O O Hf O Hf Hf O O O O O O Hf O O O O Hf O Hf O O O Hf O Hf O O O O Hf O O O O O Hf Hf Hf O O Hf Hf O O Hf O Hf Hf Hf O P O Al O Al O O P O P O O O O O O O O O O O P P O P", "tags": "11101000101010011001111111101001000111111101001000110011101000000100001011211122222121222121112122121111212211212121222222112212221211111211211211111111111111111111111111", "positions_angstrom": [[4.154, 1.826, 10.322], [2.525, 7.786, 10.021], [5.74, 5.883, 11.437], [7.817, 4.798, 8.057], [10.34, 4.085, 12.247], [1.522, 1.25, 6.306], [5.402, 3.393, 7.8], [4.64, 0.647, 6.438], [4.078, 8.823, 12.024], [2.52, 8.545, 5.486], [4.035, 4.689, 9.826], [1.077, 5.396, 6.787], [4.503, 0.458, 9.521], [9.558, 6.74, 8.018], [8.636, 4.002, 6.901], [9.578, 0.879, 9.382], [2.92, 7.756, 11.599], [3.071, 0.876, 6.192], [10.462, 2.067, 8.66], [1.731, 8.354, 12.526], [9.905, 8.474, 13.735], [7.581, 6.765, 9.78], [3.732, 1.01, 12.756], [9.629, 5.396, 11.649], [10.222, 1.455, 11.872], [0.152, 8.276, 12.281], [4.385, 10.073, 13.024], [1.106, 8.886, 6.204], [8.151, 5.8, 12.237], [4.436, 5.568, 5.805], [0.708, 10.421, 5.744], [0.563, 2.935, 9.881], [4.964, 9.688, 5.804], [10.241, 6.297, 6.599], [1.336, 2.779, 5.701], [6.666, 9.799, 11.533], [4.349, 5.095, 11.359], [7.964, 0.207, 11.337], [3.604, 2.306, 11.782], [9.504, 0.351, 10.925], [3.273, 6.201, 11.868], [9.49, 5.047, 10.079], [2.011, 4.146, 6.333], [10.172, 9.386, 11.212], [1.316, 8.785, 7.83], [4.153, 4.334, 8.285], [2.065, 2.712, 11.92], [5.995, 3.208, 6.276], [0.04, 7.7, 5.821], [4.352, 5.691, 7.426], [10.447, 6.773, 11.768], [7.473, 6.551, 16.4], [7.597, 3.036, 6.17], [9.241, 5.176, 5.932], [3.08, 10.181, 9.425], [0.536, 2.811, 11.494], [7.101, 6.687, 11.322], [9.753, 3.099, 7.642], [7.027, 8.233, 11.758], [5.626, 4.54, 5.411], [3.855, 8.33, 7.725], [4.02, 8.399, 6.096], [4.667, 7.1, 5.359], [5.421, 1.825, 5.672], [1.115, 1.322, 7.852], [5.667, 10.12, 10.29], [2.792, 3.655, 7.686], [5.012, 0.698, 8.022], [2.661, 8.774, 8.748], [3.067, 4.83, 5.291], [4.418, 3.67, 12.142], [8.626, 5.834, 8.987], [3.023, 8.581, 16.583], [5.063, 6.36, 18.595], [2.212, 1.987, 24.707], [5.778, 3.262, 19.313], [5.385, 8.368, 18.136], [9.183, 0.192, 21.008], [7.462, 8.385, 24.28], [2.21, 5.798, 23.185], [0.462, 8.386, 24.283], [0.462, 3.134, 24.282], [7.462, 6.912, 22.892], [10.192, 0.501, 18.059], [0.461, 9.636, 22.698], [5.384, 8.313, 16.037], [0.462, 1.663, 22.893], [5.713, 7.24, 24.706], [0.462, 4.386, 22.7], [6.307, 1.729, 17.936], [9.21, 9.679, 24.654], [3.481, 8.36, 19.156], [2.172, 6.957, 21.088], [8.499, 2.776, 17.711], [9.211, 1.987, 24.706], [0.614, 2.798, 19.718], [3.962, 8.385, 24.284], [7.461, 1.662, 22.892], [9.513, 1.611, 19.521], [5.711, 5.798, 23.184], [8.249, 3.638, 15.282], [3.426, 4.882, 19.946], [7.908, 5.862, 19.692], [2.657, 4.849, 14.245], [2.211, 7.238, 24.709], [10.313, 5.672, 20.263], [5.71, 0.549, 23.182], [9.211, 7.238, 24.708], [5.707, 5.715, 21.174], [3.617, 7.199, 14.553], [3.959, 4.384, 22.701], [1.538, 7.612, 17.639], [7.461, 9.636, 22.697], [4.429, 4.482, 18.096], [3.96, 9.635, 22.699], [2.182, 10.139, 21.068], [2.209, 9.68, 24.657], [2.211, 0.55, 23.183], [0.462, 6.913, 22.894], [9.212, 0.55, 23.181], [5.711, 1.989, 24.707], [5.711, 4.43, 24.659], [5.75, 0.416, 21.069], [7.268, 1.454, 16.123], [7.461, 3.134, 24.283], [3.962, 1.662, 22.894], [2.066, 1.293, 16.782], [3.961, 6.911, 22.896], [7.459, 4.385, 22.7], [2.208, 4.429, 24.66], [7.045, 4.236, 20.541], [9.212, 5.799, 23.184], [7.37, 9.74, 20.445], [3.07, 1.14, 19.138], [8.93, 8.878, 15.994], [4.148, 6.763, 20.466], [4.046, 10.139, 20.235], [9.211, 4.428, 24.656], [8.517, 3.075, 20.524], [0.93, 8.564, 20.932], [5.712, 9.68, 24.656], [1.448, 4.518, 19.645], [6.818, 5.002, 15.548], [3.962, 3.134, 24.284], [0.592, 9.976, 15.361], [3.754, 5.562, 14.88], [0.822, 8.721, 19.012], [0.406, 0.773, 16.556], [0.509, 7.539, 15.846], [8.324, 7.786, 17.232], [7.55, 0.753, 19.144], [5.231, 10.377, 18.381], [8.496, 2.41, 16.201], [2.581, 3.394, 18.09], [9.244, 6.597, 19.684], [4.369, 2.141, 17.216], [7.359, 8.576, 18.474], [1.576, 5.784, 18.136], [5.979, 10.256, 12.933], [9.573, 6.968, 18.213], [3.886, 9.658, 14.527], [3.823, 5.542, 16.416], [9.812, 1.844, 15.694], [9.228, 7.864, 20.592], [6.057, 3.979, 16.947], [5.559, 8.476, 20.38], [2.971, 1.898, 17.831], [10.246, 8.721, 15.239], [5.208, 5.314, 14.368], [3.996, 8.423, 15.436]]}, "structure_after_r2SCAN": {"cell_angstrom": [10.5, 10.5, 30.0], "elements": "O O O O O Si O Si O O O O Si O Si O Si O Si O O O O Si O Si Si Si O Si O O O Si O Si Si O Si Si O O Si O O Si O Si O O O O O O O Si Si O O O O Si O O O O O O Si O O Si O O O O Hf O Hf Hf Hf Hf O O O O O O O Hf O O O O O O Hf O Hf Hf O O O O O O Hf O O O O Hf O Hf O O O Hf O Hf O O O O Hf O O O O O Hf Hf Hf O O Hf Hf O O Hf O Hf Hf Hf O P O Al O Al O O P O P O O O O O O O O O O O P P O P", "tags": "11101000101010011001111111101001000111111101001000110011101000000100001011211122222121222121112122121111212211212121222222112212221211111211211211111111111111111111111111", "positions_angstrom": [[4.15, 1.832, 10.32], [2.513, 7.802, 10.029], [5.691, 5.916, 11.439], [7.817, 4.798, 8.057], [10.329, 4.104, 12.244], [1.522, 1.25, 6.306], [5.402, 3.393, 7.8], [4.64, 0.647, 6.438], [4.065, 8.817, 12.042], [2.52, 8.545, 5.486], [4.021, 4.689, 9.825], [1.077, 5.396, 6.787], [4.493, 0.462, 9.52], [9.558, 6.74, 8.018], [8.636, 4.002, 6.901], [9.595, 0.871, 9.392], [2.894, 7.765, 11.612], [3.071, 0.876, 6.192], [10.462, 2.067, 8.66], [1.721, 8.377, 12.544], [9.945, 8.559, 13.856], [7.551, 6.742, 9.766], [3.721, 1.01, 12.744], [9.61, 5.423, 11.674], [10.187, 1.484, 11.878], [0.131, 8.316, 12.385], [4.372, 10.076, 13.034], [1.106, 8.886, 6.204], [8.103, 5.773, 12.208], [4.436, 5.568, 5.805], [0.708, 10.421, 5.744], [0.54, 2.949, 9.88], [4.964, 9.688, 5.804], [10.241, 6.297, 6.599], [1.336, 2.779, 5.701], [6.65, 9.798, 11.532], [4.314, 5.106, 11.364], [7.936, 0.22, 11.311], [3.59, 2.311, 11.78], [9.488, 0.36, 10.944], [3.23, 6.205, 11.867], [9.53, 5.115, 10.088], [2.011, 4.146, 6.333], [10.145, 9.404, 11.29], [1.316, 8.785, 7.83], [4.153, 4.334, 8.285], [2.048, 2.706, 11.903], [5.995, 3.208, 6.276], [0.04, 7.7, 5.821], [4.352, 5.691, 7.426], [10.384, 6.811, 11.894], [7.386, 6.626, 16.391], [7.597, 3.036, 6.17], [9.241, 5.176, 5.932], [3.068, 10.191, 9.412], [0.515, 2.828, 11.495], [7.072, 6.687, 11.309], [9.753, 3.099, 7.642], [7.024, 8.235, 11.744], [5.626, 4.54, 5.411], [3.855, 8.33, 7.725], [4.02, 8.399, 6.096], [4.667, 7.1, 5.359], [5.421, 1.825, 5.672], [1.115, 1.322, 7.852], [5.64, 10.11, 10.293], [2.792, 3.655, 7.686], [5.012, 0.698, 8.022], [2.661, 8.774, 8.748], [3.067, 4.83, 5.291], [4.392, 3.682, 12.146], [8.626, 5.834, 8.987], [3.123, 8.664, 16.704], [4.779, 6.511, 18.663], [1.971, 2.064, 24.837], [5.546, 3.378, 19.455], [5.111, 8.52, 18.177], [8.95, 0.313, 21.137], [7.22, 8.462, 24.41], [1.969, 5.876, 23.315], [0.22, 8.463, 24.413], [0.221, 3.211, 24.412], [7.221, 6.989, 23.022], [10.066, 0.641, 18.236], [0.22, 9.713, 22.828], [5.399, 8.358, 16.044], [0.221, 1.74, 23.022], [5.471, 7.317, 24.836], [0.221, 4.463, 22.83], [6.082, 1.845, 18.096], [8.968, 9.756, 24.784], [3.193, 8.5, 19.238], [1.941, 7.005, 21.194], [8.322, 2.86, 17.837], [8.969, 2.064, 24.836], [0.334, 3.044, 19.853], [3.721, 8.462, 24.413], [7.219, 1.739, 23.022], [9.302, 1.755, 19.656], [5.47, 5.875, 23.314], [8.067, 3.683, 15.398], [3.23, 4.995, 20.066], [7.658, 5.957, 19.839], [2.522, 4.939, 14.239], [1.97, 7.315, 24.838], [10.07, 5.937, 20.433], [5.469, 0.626, 23.312], [8.97, 7.315, 24.838], [5.469, 5.842, 21.296], [3.535, 7.256, 14.627], [3.718, 4.461, 22.831], [1.534, 7.818, 17.84], [7.22, 9.712, 22.826], [4.206, 4.596, 18.213], [3.718, 9.712, 22.829], [1.943, 10.172, 21.174], [1.968, 9.757, 24.786], [1.969, 0.626, 23.313], [0.22, 6.99, 23.023], [8.97, 0.627, 23.311], [5.47, 2.066, 24.837], [5.469, 4.507, 24.788], [5.522, 0.494, 21.19], [7.027, 1.555, 16.28], [7.22, 3.211, 24.413], [3.72, 1.739, 23.023], [1.874, 1.455, 16.907], [3.72, 6.988, 23.026], [7.218, 4.462, 22.829], [1.967, 4.506, 24.789], [6.805, 4.339, 20.688], [8.97, 5.876, 23.314], [7.168, 9.821, 20.55], [2.819, 1.303, 19.287], [8.869, 8.937, 16.072], [3.934, 6.873, 20.571], [3.809, 10.273, 20.344], [8.97, 4.505, 24.786], [8.259, 3.172, 20.664], [0.67, 8.624, 21.071], [5.47, 9.757, 24.786], [1.224, 4.738, 19.81], [6.667, 5.056, 15.667], [3.72, 3.211, 24.414], [0.509, 10.106, 15.513], [3.614, 5.602, 14.929], [0.551, 8.779, 19.156], [0.229, 0.889, 16.703], [0.529, 7.686, 16.008], [8.111, 7.899, 17.281], [7.34, 0.846, 19.264], [4.969, 10.523, 18.487], [8.284, 2.469, 16.336], [2.322, 3.557, 18.234], [8.949, 6.764, 19.792], [4.144, 2.337, 17.395], [7.09, 8.695, 18.477], [1.408, 5.994, 18.295], [5.966, 10.256, 12.934], [9.275, 7.076, 18.33], [3.867, 9.689, 14.545], [3.621, 5.558, 16.464], [9.568, 1.851, 15.82], [8.86, 8.056, 20.673], [5.898, 4.128, 17.121], [5.294, 8.598, 20.414], [2.732, 2.075, 17.984], [10.22, 8.815, 15.38], [5.068, 5.332, 14.446], [4.001, 8.466, 15.474]]}, "run_times": ["melt and quench of 2 cells with the learned potential PET-MAD, 64 runs (170 atoms): 2,314 to 6,516 s each on 4 vCPUs (AMD EPYC, Intel Xeon).", "r²SCAN relaxation, 128 runs (170 atoms): 113 to 1,440 s each on 16 vCPUs (AMD EPYC, Intel Xeon).", "HSE06 single point, 3 runs (170 atoms): 576 to 967 s each on 16 vCPUs (AMD EPYC, Intel Xeon)."]}